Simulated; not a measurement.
{"formula": "YSc3O6", "space_group": "Ia-3", "property": "point defect", "of": {"defect": "interstitial O"}, "method": {"name": "r²SCAN supercell at one k-point, searched from several starting structures in PBEsol, relaxed in VASP, given its energies by single points in our DFT code, corrected for its size, and set against HSE06's band edges, with VASP's changes of energy in a larger supercell of 160 atoms", "program": "VASP 6.6.1 for the supercells' structures, with our DFT code for their energies, our DFT code for the band edges and the permittivity, and pydefect 0.10.1 for the correction", "known_error": "This sort of defect wasn't checked systematically, but donors' levels deeper than 0.1 eV were 0.4 eV from measured ones on average, and anion vacancies' 0.6 eV; formation energies were 0.5 eV off for Schottky and Frenkel pairs, nearly all in halides, and a like calculation of neutral oxygen vacancies was 0.8 eV off; those tests had no larger supercell. All those tests but the oxygen vacancies' had VASP's energies for the supercells, and not our DFT code's. The cells weren't relaxed again in our DFT code, which would usually change the energies only slightly."}, "notes": ["The remaining notes are on the crystal's structure and ground state.", "The gap in r²SCAN is typically 20 to 30% too narrow, by our tests."], "caution": "Some of these results are doubtful; see the notes after them.", "values": {"host_band_gap_eV": 5.41, "stable_charges": [2, 1, 0, -2], "transition_levels": [{"charges": "+2/+1", "above_valence_band_eV": 0.4, "below_conduction_band_eV": 5.01}, {"charges": "+1/0", "above_valence_band_eV": 0.95, "below_conduction_band_eV": 4.46}, {"charges": "0/-2", "above_valence_band_eV": 1.82, "below_conduction_band_eV": 3.59}], "formation_energy_with_fermi_level_at_valence_band_top_eV": {"+2": 1.07, "+1": 1.48, "0": 2.42, "-1": 4.6, "-2": 6.06}, "formation_energy_with_fermi_level_in_mid_gap_eV": 0.65, "growth_for_these_energies": {"favours_the_defect": "most", "chemical_potentials_from_elements_at_0_K_eV": {"O": -1.1}, "in_equilibrium_with": ["the phases into which the crystal would decompose, in its place", "O₂ gas at 1000 K and 1 bar"]}, "opposite_growth": {"chemical_potentials_from_elements_at_0_K_eV": {"O": -6.43}, "in_equilibrium_with": ["the phases into which the crystal would decompose, in its place", "elemental Sc", "solid Sc₂O₃ from the Materials Project"], "adds_to_formation_energy_eV": 5.33}, "unpaired_electrons": {"+2": 0, "+1": 1, "0": 0, "-2": 0}}, "structure": {"cell": {"a": 10.032}, "sites": [["Y", "8a", 0, 0, 0], ["Sc", "24d", 0.2804, 0, 0.25], ["O", "48e", 0.1022, 0.1484, 0.6318]], "relaxed_in": "r²SCAN", "starting_structure": "an ordered model of a disordered alloy, made by putting other elements into a structure from the Materials Project or the Crystallography Open Database and relaxing it with the learned potential PET-OMat"}, "ground_state": {"method": "r²SCAN", "program": "our DFT code", "energy_above_hull_meV_per_atom": 33, "magnetic_order": "none"}, "notes_on_the_results": {"notes": ["Charges from +2 to −2 were calculated, in a supercell of 80 atoms whose images lie 10.0 Å apart. There, at one mean-value k-point, away from Γ, VASP relaxed 20 defect structures with PBEsol, and then, with r²SCAN, the best at each charge that the defect held. A relaxation stops, often at its first step in the second functional, once it is predicted to gain under 4 meV more in the first or 8 meV in the second, and that gain is counted. One that runs out of steps may have up to 50 meV left. The size correction (after Kumagai and Oba) uses a static permittivity of 17.1.", "Aligned by the mean electrostatic potential, HSE06's valence-band top lies 0.69 eV below r²SCAN's, and its conduction-band bottom 0.54 eV above r²SCAN's, whose gap is 4.19 eV with the supercell's settings. Unless it is said below, a deep level stays put while those edges move, so its depth changes by that edge's shift.", "The formation energies and levels are from single points in our DFT code with r²SCAN, at the same k-point, on the structures that VASP relaxed: the perfect cell's and the defect's at charges of +2, +1, 0, −1 and −2. The elements' energies are our DFT code's too, as the chemical potentials are. The structures, the spins, the orbitals that decide which states count, the changes in the larger supercell and the relaxation that follows a capture are VASP's. So are r²SCAN's own gap and band edges above, and the energy by which the perfect crystal traps a carrier, which therefore compares only roughly with the energies here.", "With r²SCAN, VASP also relaxed the states that are stable or nearly so in a larger supercell, of 160 atoms whose images lie 14.2 Å apart, and corrected them likewise. That changed their energies by +0.09 eV at +2, +0.02 eV at +1, −0.03 eV at 0, −0.11 eV at −1 and −0.15 eV at −2. The results include those changes, while the structures, the relaxation that follows a capture and any other state's energy are the first cell's. Counting from the valence-band top, the first cell alone gave (+2/+1) at 0.47 eV; (+1/0) at 1.00 eV; (0/−2) at 1.88 eV. A still larger cell might move the formation energy by up to as much again, either way.", "The level (0/−2) takes more than one electron at once (negative U), and there the charge −1 lies 0.36 eV higher.", "At a charge of −2, it has 3 Sc at 2.04 Å, 1 Y at 2.20 Å and 3 O at 2.44 Å. At a charge of 0, it has 1 O at 1.49 Å. At a charge of +1, with one unpaired electron and 61% of the atoms' spin on two O, it has 1 O at 1.39 Å. At a charge of +2, it has 2 O at 1.48 Å.", "These energies put the crystal 33 meV per atom above its competing phases of other formulas, so it is taken as level with them, which narrows the chemical potentials' range or fixes them. From its element at 0 K, whatever else that would form, it costs 1.10 eV less.", "At a charge of 0 the defect can capture an electron from the conduction-band bottom, which frees 3.23 eV. Its luminescence isn't settled, since with the atoms held the charge of −1 didn't stay on the defect, so these numbers are only for information. The atoms then move, by 4.5 amu^½ Å in mass-weighted distance, and give 3.22 eV to phonons, so the emission peaks at 0.01 eV. Of that relaxation, 0.19 eV is the correction for the cell's size, mostly for the ions' polarisation beyond it. The motion and its forces are only those within the cell. By the forces that set off that motion, the phonons' mean energy is 15 meV, and so the Huang–Rhys factor is 218. That makes the band 0.51 eV wide at half its height in the cold, and 0.97 eV at 300 K. The two states' parabolas cross 0.00 eV up, which is the classical barrier to capture without light. Any error in HSE06's gap passes into these energies. This capture is at the level (0/−1), 2.18 eV above the valence-band top and 3.23 eV below the conduction-band bottom. That isn't among the levels above, since the state at a charge of −1 misses being stable by 0.36 eV where it comes nearest. In that state, with one unpaired electron and 79% of the atoms' spin on two O, it has 3 Sc at 2.10 to 2.31 Å, 4 O at 2.19 to 2.51 Å and 1 Y at 2.29 Å.", "O₂ is taken as no richer than at 1000 K and 1 bar, and all else is at 0 K. With the Fermi level less than 2.38 eV below the conduction-band bottom its energy is below zero, so it would form until it had pushed the Fermi level back.", "The level (+2/+1) lies inside r²SCAN's own valence band, and would leave the gap if it moved with that edge to HSE06's. By this method, the last hole at a charge of +2 is bound hardly more deeply, if at all, than one that traps itself in the perfect crystal, which gains 0.48 eV with its self-interaction avoided. So it may belong or pass to the host, and that charge may not be stable. Each charge's spin was chosen at a k-point that splits degenerate levels, and in PBEsol unless another came close there, so a higher one may be the true one. Only its likeliest places were calculated, so a lower one may have been missed. Only the nearest neighbours are listed, so longer bonds may be left out. HSE06 often makes so wide a gap too narrow, by a few tenths of an eV or, in the widest, by over 2 eV, so levels may lie further from one edge or both than is given, and one just inside the true gap may be missed. The edges' error also passes into the formation energies of charged states, and of those with a shallow or localised carrier."]}, "run_times": {"this_property": ["Our DFT code, r²SCAN single point (40 atoms, 3×3×3 k-mesh): 6 s on 16 vCPUs (AMD EPYC).", "Our DFT code, r²SCAN single point, 6 runs (1 k-point): from 25 s (81 atoms, charged cell) to 56 s (81 atoms, spin-polarised, charged cell) on 4 vCPUs (Intel Xeon), summing to 3.7 min.", "Our DFT code, HSE06 single point with band energies (40 atoms, 3×3×3 k-mesh, bands at 4 k-points): 2.9 min on 16 vCPUs (AMD EPYC).", "Our DFT code, r²SCAN single point with band energies (40 atoms, 32 k-points, bands at 4 k-points): 40 s on 4 vCPUs (Intel Xeon Platinum 8259CL).", "Our DFT code, r²SCAN DFPT Γ-point phonons, permittivity and Born charges with their ground state (40 atoms, 3×3×3 k-mesh, further k-points of its own for the field's response): 1.7 min on 16 vCPUs (AMD EPYC).", "pydefect, finite-size charge corrections, 24 runs: 2 to 3 s each on 4 vCPUs, summing to 58 s.", "Its runs, timed or not, include those on the perfect crystal, and any on an element, but not those behind its hull of competing phases."]}}